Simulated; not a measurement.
{"formula": "Rb3InS3", "space_group": "C2/m", "property": "refractive index and optical absorption", "method": {"name": "r²SCAN+rVV10 by independent particles, moved to HSE06's gap, without excitons, local fields, phonons or spin–orbit coupling", "program": "dft", "known_error": "In our tests on 54 crystals with direct gaps over 1.2 eV, it missed the refractive index measured below the gap by 3% on average, while Abbe numbers were about a quarter too high, and absorption near the edge was often only half the measured."}, "notes": ["The onsets share the error of HSE06's gap. In our tests on 150 semiconductors to which it gave 1 to 4 eV, HSE06 missed the measured gap by 0.3 eV on average, and was up to about 1 eV too narrow in ionic ones.", "The remaining notes are on the crystal's structure and ground state.", "The gap in r²SCAN+rVV10 is typically 20 to 30% too narrow, by our tests."], "structure": {"cell": {"a": 8.958, "b": 13.479, "c": 7.861, "beta": 101.36}, "sites": [["Rb", "4g", 0, 0.1768, 0], ["Rb", "4h", 0, 0.2465, 0.5], ["Rb", "4i", 0.3887, 0, 0.1458], ["In", "4i", 0.176, 0, 0.6486], ["S", "4i", 0.1013, 0, 0.3213], ["S", "8j", 0.199, 0.351, 0.2228]], "relaxed_in": "r²SCAN+rVV10", "starting_structure": "a calculated one from the Materials Project"}, "values": {"refractive_index_at_long_wavelengths": 1.9, "electronic_permittivity": 3.61, "refractive_index_at_589_nm": 1.97, "refractive_index_at_589_nm_by_polarisation": {"at 38° from c": 1.92, "along b": 1.99, "at 49° from a": 2.0}, "birefringence_at_long_wavelengths": 0.071, "birefringence_at_589_nm": 0.085, "abbe_number": 17, "onset_of_direct_absorption_at_1_per_μm_eV": 3.57, "onset_above_band_gap_eV": 0.16, "onset_of_direct_absorption_at_10_per_μm_eV": 4.21, "direct_absorption_at_589_nm_per_μm": 0, "efficiency_of_an_ideal_solar_cell_0.5_μm_thick_by_direct_absorption_percent": 1.0}, "ground_state": {"method": "r²SCAN+rVV10", "program": "dft", "energy_above_hull_meV_per_atom": 0, "magnetic_order": "none"}, "notes_on_the_results": {"notes": ["Every transition is moved up by 0.66 eV, which makes the least direct gap 3.46 eV, as in HSE06. The band gap in HSE06 is 3.41 eV, and without phonons nothing is absorbed between the two.", "The transition across r²SCAN+rVV10's least direct gap, at Γ, is forbidden or nearly so: its Kane energy 2|p|²/m is under 0.01 eV. The first transition at that point whose mean Kane energy is 1 eV or more lies 0.08 eV higher.", "Some polarisation reaches 1 per μm at 3.52 eV, and at 3.69 eV all of them do, a spread of 0.17 eV. The first polarisation lies at 41° from a and the last at 32° from c, 88° apart.", "Up to 10 eV, the mean ε₂, smoothed, has peaks of 2.5 at 4.8 eV, 4.7 at 6.0 eV and 6.1 at 6.9 eV."]}, "run_times": {"this_property": ["HSE06 single point with band energies (14 atoms, 3×3×3 k-mesh, bands at 5 k-points): 31 s on 16 vCPUs (AMD EPYC).", "r²SCAN+rVV10 single point with independent-particle optics, 2 runs (14 atoms, 48 k-points): 42 s (1 k-point for the optics, 33 empty bands) and 17 min (80 empty bands) on 4 vCPUs (AMD EPYC).", "Together these used 81 vCPU-minutes."]}}